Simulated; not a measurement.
{"formula": "KCoHfS3", "space_group": "P2_1/m", "property": "relaxed structure and formation energy", "method": {"name": "r²SCAN", "program": "dft", "known_error": "On compounds other than oxides and halides in our tests, it missed measured formation enthalpies by 0.06 eV per atom and volumes by 1.6% on average. Its competing phases and elements may have used any of our builds. Put on one zero, their energies agreed within 0.13 meV per atom in nine of ten, but about one magnetic run in fifty ended in another state."}, "notes": ["A learned potential took the relaxation's first steps, and DFT finished it. No distortion of lower symmetry was looked for, except any that an order of spins or orbitals brings, so the crystal may be unstable against one.", "The values with spin–orbit coupling rest on a further run, with no atom moved and the spins started along c. All the others leave it out.", "The hull is built from a list of measured and predicted phases of these elements, in the same method. Most of those were relaxed by a learned potential and then loosely by DFT, which in a few left the potential's cell as it was.", "In our tests the cohesive energies of 22 transition metals missed by 0.4 eV per atom on average, and a compound carries its elements' errors in proportion.", "A label such as S1 counts that element's sites, in the structure's order.", "Our list of phases has no other structure of this formula, so none was compared.", "r²SCAN's large moments can open a gap in a chalcogenide or pnictide of Fe, Co or Ni that is really a metal, as FeSe is, though a real gap may also be over twice as wide.", "r²SCAN can choose the wrong magnetic order, or give one to a crystal that really has none."], "values": {"formation_energy_eV_per_atom": -1.435, "energy_above_hull_meV_per_atom": 0, "cohesive_energy_eV_per_atom": 4.9, "band_gap_eV": 0.68, "gap_is_direct": false, "least_direct_gap_eV": 0.79, "density_g_per_cm3": 4.68, "volume_Å3_per_atom": 22.06, "magnetic_order": "antiferromagnetic", "kind_of_order_is_decided_in_this_method": true, "net_moment_μB_per_formula_unit": 0.0, "formation_energy_with_spin_orbit_eV_per_atom": -1.433, "band_gap_with_spin_orbit_eV": 0.67, "dimensions_of_bonding": 3, "is_polar": false, "nearest_neighbours_Å": {"Co–S": 2.28, "Hf–S": 2.5, "K–S": 3.15}, "neighbours": {"K": "7 S at 3.15 to 3.28 Å", "Co": "4 S (1 at 2.28, 2 at 2.34 and 1 at 2.36 Å), 2 Co at 2.62 Å and 2 Hf at 2.95 Å [CoS₄ tetrahedron, angles 104 to 112°]", "Hf": "6 S at 2.50 to 2.64 Å and 2 Co at 2.95 Å [HfS₆ octahedron, angles 83 to 98°]", "S1": "1 Co at 2.28 Å, 2 Hf at 2.55 Å and 3 K (2 at 3.26 and 1 at 3.28 Å)", "S2": "3 Hf (2 at 2.59 and 1 at 2.64 Å) and 2 K at 3.15 Å", "S3": "3 Co (2 at 2.34 and 1 at 2.36 Å), 1 Hf at 2.50 Å and 2 K at 3.27 Å"}, "shortest_distances_of_other_pairs_Å": {"K–K": 3.68, "Hf–Hf": 3.68, "K–Co": 3.8}, "lowest_mixture_of_other_formulas": [{"formula": "K2Hf3S7", "space_group": "P-1", "share_of_atoms": 0.5, "formation_energy_eV_per_atom": -1.81, "structure_is_from": "our own calculations"}, {"formula": "K2HfS3", "space_group": "P6_3/mcm", "share_of_atoms": 0.25, "formation_energy_eV_per_atom": -1.723, "structure_is_by_analogy": true}, {"formula": "CoS", "space_group": "F-43m", "share_of_atoms": 0.167, "formation_energy_eV_per_atom": -0.51, "structure_is_from": "our own calculations"}, {"formula": "Co", "share_of_atoms": 0.083}], "energy_above_that_mixture_meV_per_atom": -14}, "structure": {"cell": {"a": 8.479, "b": 3.684, "c": 9.124, "beta": 111.72}, "sites": [["K", "2e", 0.223, 0.25, 0.248], ["Co", "2e", 0.08, 0.25, 0.6032], ["Hf", "2e", 0.6872, 0.25, 0.1642], ["S", "2e", 0.1183, 0.25, 0.8642], ["S", "2e", 0.5333, 0.25, 0.854], ["S", "2e", 0.7853, 0.25, 0.4584]], "relaxed_in": "r²SCAN", "before_relaxation": {"source": "a calculated one from the Alexandria database", "space_group": "P2_1/m", "cell": {"a": 8.583, "b": 3.649, "c": 9.145, "beta": 112.8}, "sites": [["K", "2e", 0.2168, 0.25, 0.2441], ["Co", "2e", 0.0853, 0.25, 0.5959], ["Hf", "2e", 0.6868, 0.25, 0.1644], ["S", "2e", 0.1193, 0.25, 0.8585], ["S", "2e", 0.5345, 0.25, 0.8524], ["S", "2e", 0.7989, 0.25, 0.4662]]}}, "notes_on_the_results": {"notes": ["Through its 4 S, Co shares edges with 2 Co and 2 Hf, and corners with 2 Co (Co–S–Co 104°) and 1 Hf. Through its 6 S, Hf shares edges with 2 Co and 4 Hf, and a corner with 1 Co. That count leaves out K.", "The formation energy is relative to bcc K, ferromagnetic fcc Co (lower in r²SCAN than its usual form), hcp Hf and orthorhombic S₈.", "The relaxed crystal is itself among the listed phases, one from Alexandria.", "Against the structure on which the magnetic orders were first compared, the lowest one's relaxation shifts atoms by up to 0.09 Å.", "The band gap is indirect, from a point near k = (0, 0.11, 0.06) to the zone-boundary point k = (0, 0, 0.5). The least direct gap lies at the zone-boundary point k = (0, 0, 0.5). Here k is in the reciprocal axes of the conventional cell."]}, "run_times": {"relaxation_and_ground_state": ["The learned potential PET-OMat, first guess at the structure, which DFT may not use (12 atoms): 8 s on 4 vCPUs (AMD EPYC).", "r²SCAN single point, 7 runs (12 atoms): from 16 s (72 k-points, light settings) to 53 s (72 k-points, spin-polarised, light settings) on 4 vCPUs (Intel Xeon), summing to 3.9 min.", "r²SCAN single point, 12 runs (spin-polarised): from 5 s (12 atoms, 96 k-points, light settings) to 45 s (48 atoms, 24 k-points, light settings) on 16 vCPUs, summing to 3.1 min.", "r²SCAN relaxation, 3 runs (spin-polarised, 6 steps): from 16 s (12 atoms, 144 k-points) to 46 s (24 atoms, 36 k-points) on 16 vCPUs, summing to 99 s.", "r²SCAN single point with band energies, 2 runs (12 atoms, 144 k-points, spin-polarised): 27 s (bands at 25 k-points) and 77 s (bands at 170 k-points) on 16 vCPUs (Intel Xeon).", "r²SCAN single point with band energies (12 atoms, 48 k-points, bands at 15 k-points, spin-polarised): 48 s on 4 vCPUs (Intel Xeon).", "r²SCAN+SOC single point with band energies (12 atoms, 48 k-points, bands at 15 k-points): 18 s on 16 vCPUs (AMD EPYC).", "Together these used 2.1 vCPU-hours."]}}